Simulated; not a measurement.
{"title": "On fluorinated bixbyite In₂O₃(111), with 3.4 F per nm², one In atom takes 3 acac in exchange for the surface's halide", "sort": "ligand exchange", "process": "A model of a step in thermal atomic layer etching. Materials and reagents are varied systematically, so this pair needn't be a known or workable etch.", "surface": "fluorinated bixbyite In₂O₃(111), with 3.4 F per nm². The reacting atom is one of the top In atoms, chosen for its bonds to F. It starts with 3 O and 3 F as neighbours, of which no F is terminal.", "notation": "Each energy is that of its equation's right side less the left, so it's negative where energy is released. What isn't in square brackets is a gas. acac is acetylacetonate.", "series": [{"series": "On fluorides and fluorinated surfaces, a metal atom takes 3 acac in exchange for the surface's halide", "what_changes": "the surface", "here": "fluorinated bixbyite In₂O₃(111), with 3.4 F per nm²"}, {"series": "On fluorinated bixbyite In₂O₃(111), with 3.4 F per nm², one In atom takes 3 of an anionic ligand in exchange for the surface's halide", "what_changes": "the ligand", "here": "acac"}, {"series": "On fluorinated bixbyite In₂O₃(111), with 3.4 F per nm², one In atom takes one acac after another", "what_changes": "their number", "here": 3}, {"series": "On fluorides and fluorinated surfaces, a metal atom takes as many acac as its valence", "what_changes": "the surface", "here": "fluorinated bixbyite In₂O₃(111), with 3.4 F per nm²"}], "method": {"slab": "The slab was cut from the bulk crystal, with 3 trilayers, of which the lowest is held. Some of the top layer's O were each exchanged for two F, at places that were sought with the learned potential PET-MAD and ranked in r²SCAN+rVV10. Its back has the same ending, which is held too. For this record DFT relaxed all but the 43 held atoms of the slab's 126 (In₄₈O₆₆F₁₂), in a periodic cell of 14.32 by 14.32 Å at 120° (1.78 nm²) that is 27.5 Å high.", "dft": "Plane-wave PAW DFT in our DFT code, with a cutoff of 570 eV (around which the plane waves fade out), a 2×2 mesh of k-points shifted from Γ by 0.5 and 0.5 of a step, Gaussian smearing of 0.02 eV and a dipole correction. Each gas is one molecule in a box, at the same cutoff. Structures were converged on r²SCAN+rVV10's own forces, to 0.03 eV/Å unless a doubt says otherwise, by our optimiser, in which a learned potential only chooses the next point. Each energy is then a single point with a search for lower electronic states, magnetic ones included. The values in HSE06-D3(BJ), rev-vdW-DF2, RPBE and ωB97M-V are such single points on r²SCAN+rVV10's structures, and not those methods' own minima or saddles. RPBE has no dispersion term, so can put a state that dispersion binds, as it does a large adsorbed molecule, far too high.", "search": "Each changed surface was searched with the potential PET-MAD-S 1.6, learned from r²SCAN without spin, with D3(BJ) added, in 480 to 576 relaxations from random starts, short hot dynamics, ligands placed anew and hops of anions. Only forms in which every ligand is whole and bonded to the reacting atom, and no other metal atom has moved by over 1.6 Å, were counted. Those counts include a deeper search, from new starts and with more moves of anions, for the surface with 2 acac on its In atom and 2 F fewer, the surface with 3 acac on its In atom and 3 F fewer and the surface without its In atom and 3 F. The vacancy was also searched without the limit on moves, which gained 0.1 eV at most. Molecules' shapes and spins were searched with the learned potential OrbMol-v2. DFT relaxed the lowest one or few of each, and its own lowest is given. A lower form may exist."}, "known_errors": ["This sort missed our check against the temperatures at which chlorosilanes and TiCl₄ begin to etch fluoride powders, which tests only an order. Over 17 cases, the energy of an atom's whole removal from one flat face in r²SCAN+rVV10 put 28 of 38 like pairs (74%) in the measured order, where the mark was 75% and chance gives 50%. Those cases rest on seven slabs, and no other ligand or sort of surface was tested.", "A search with twice the effort and another seed led DFT to a form of one of the changed surfaces over 0.1 eV lower in 11 of 46 repeated cases (by up to 1.33 eV). Those repeats were made without any deeper search. On halides, slabs with 1.5 to 2.1 times the atoms changed 12 cases' energies by 0.076 eV on average (2.1% of their mean size), and by at most 0.22. VASP, on the same structures and where it found the same total moments, changed 26 cases' energies by 0.035 eV on average (1.3% of their mean size), and by at most 0.18. A finer k-mesh changed 24 cases' energies by 0.007 eV on average (0.2% of their mean size), and by at most 0.08.", "With two or more ligands on the atom, one search alone can miss a far lower form. ", "Molecules and crystals passed our check of the changes between like cases, against measured or tabulated enthalpies, which include the vibrations that these energies lack. r²SCAN+rVV10's mean errors, with their shares of the enthalpies' mean size, were 0.17 eV (5%) for 19 sublimations of halides, 0.10 eV (9%) for 13 gaseous dimers and adducts, 0.31 eV (33%) for 9 gas reactions that each exchange two to four F for Cl (half of it from InF₃ alone) and 0.33 eV (35%) for 4 reactions that form gaseous acetylacetonates. In the first two groups its values mostly lie above the enthalpies. On r²SCAN+rVV10's structures the four shares were 4, 8, 50 and 52% in HSE06-D3(BJ); 11, 10, 39 and 46% in rev-vdW-DF2; 43, 42, 41 and 53% in RPBE; 4, 5, 35 and 24% in ωB97M-V.", "Energies are electronic ones, extrapolated to no smearing, with no zero-point, thermal or entropy terms and no spin–orbit coupling. They hold for this slab and coverage, and the slab's size wasn't varied for this case.", "These are differences between minima. No barrier was calculated, nor any decomposition of the ligands, and each gas is the one written molecule, though some would condense or form larger ones."], "values": [{"quantity": "energy to take up the last ligand from its acid", "definition": "[the surface with 2 acac on its In atom and 2 F fewer] + Hacac → [the surface with 3 acac on its In atom and 3 F fewer] + HF", "eV": {"r²SCAN+rVV10": 0.58, "HSE06-D3(BJ)": 0.5, "rev-vdW-DF2": 0.76, "RPBE": 2.02, "ωB97M-V": 0.43}, "agreement": "The 4 methods with dispersion agree on the sign, and span 0.33 eV, or 57% of r²SCAN+rVV10's value. RPBE, without dispersion, has the same sign as r²SCAN+rVV10."}, {"quantity": "energy for the atom to leave with its ligands", "definition": "[the surface with 3 acac on its In atom and 3 F fewer] → [the surface without its In atom and 3 F] + In(acac)₃", "eV": {"r²SCAN+rVV10": 4.48, "HSE06-D3(BJ)": 4.4, "rev-vdW-DF2": 3.25, "RPBE": -1.11, "ωB97M-V": 4.79}, "agreement": "The 4 methods with dispersion agree on the sign, and span 1.54 eV, or 34% of r²SCAN+rVV10's value. RPBE, without dispersion, has the opposite sign to r²SCAN+rVV10."}, {"quantity": "energy for the atom to leave as its plain halide", "definition": "[the starting surface] → [the surface without its In atom and 3 F] + InF₃", "eV": {"r²SCAN+rVV10": 6.65, "HSE06-D3(BJ)": 6.17, "rev-vdW-DF2": 5.54, "RPBE": 3.88, "ωB97M-V": 6.68}, "agreement": "The 4 methods with dispersion agree on the sign, and span 1.14 eV, or 17% of r²SCAN+rVV10's value. RPBE, without dispersion, has the same sign as r²SCAN+rVV10."}, {"quantity": "energy of the whole removal from this site", "definition": "[the starting surface] + 3 Hacac → [the surface without its In atom and 3 F] + In(acac)₃ + 3 HF", "eV": {"r²SCAN+rVV10": 4.96, "HSE06-D3(BJ)": 4.56, "rev-vdW-DF2": 4.27, "RPBE": 3.23, "ωB97M-V": 4.87}, "agreement": "The 4 methods with dispersion agree on the sign, and span 0.69 eV, or 14% of r²SCAN+rVV10's value. RPBE, without dispersion, has the same sign as r²SCAN+rVV10."}, {"quantity": "energy to take up the last ligand from another reagent", "definition": "[the surface with 2 acac on its In atom and 2 F fewer] + Sn(acac)₂ → [the surface with 3 acac on its In atom and 3 F fewer] + SnF(acac)", "eV": {"r²SCAN+rVV10": 0.36, "HSE06-D3(BJ)": 0.27, "rev-vdW-DF2": 0.5, "RPBE": 1.45, "ωB97M-V": 0.28}, "agreement": "The 4 methods with dispersion agree on the sign, and span 0.23 eV, or 64% of r²SCAN+rVV10's value. RPBE, without dispersion, has the same sign as r²SCAN+rVV10."}, {"quantity": "energy of the whole removal from this site by that reagent", "definition": "[the starting surface] + 3 Sn(acac)₂ → [the surface without its In atom and 3 F] + In(acac)₃ + 3 SnF(acac)", "eV": {"r²SCAN+rVV10": 4.28, "HSE06-D3(BJ)": 3.88, "rev-vdW-DF2": 3.49, "RPBE": 1.53, "ωB97M-V": 4.43}, "agreement": "The 4 methods with dispersion agree on the sign, and span 0.94 eV, or 22% of r²SCAN+rVV10's value. RPBE, without dispersion, has the same sign as r²SCAN+rVV10."}], "notes": ["In the search for the surface with 2 acac on its In atom and 2 F fewer, the learned potential met a form 0.62 eV below its own lowest, in which a ligand was no longer bonded to the reacting atom, and which DFT didn't calculate. That form was passed over, so the state may be metastable.", "With 2 acac, 2 of the surface's own F have gone to new sites, and that state's energy includes this, on which the methods can differ much.", "In the search for the surface with 3 acac on its In atom and 3 F fewer, the learned potential met a form 1.58 eV below its own lowest, in which a ligand was no longer bonded to the reacting atom, and which DFT didn't calculate. That form was passed over, so the state may be metastable.", "With 3 acac, 3 of the surface's own F have gone to new sites, and that state's energy includes this, on which the methods can differ much."], "states": {"about": "All of these are r²SCAN+rVV10's, unless a key names another method. An atom's number is its place in the cell, and a bonded neighbour is any atom within about 1.3 times the sum of the covalent radii. A slab's gap and edges are those of the whole thin slab at its k-points, surface states and underside included, so they aren't the material's own. Those points omit Γ, so they can overstate even the slab's gap, and serve only to compare states. Where a molecule has no bound empty level, its LUMO is a state of its box. The dipole is the whole cell's, and is positive where its positive end is on top. Numbers differ from state to state. Positions are those of the reacting atom, its ligands and their bonded neighbours, or of the atoms around a vacancy, with the vacuum along +z.", "each": [{"state": "the starting surface", "formula": "In₄₈O₆₆F₁₂", "bonded_neighbours_Å": {"In102": "O85 2.11, O86 2.11, O84 2.11, F122 2.22, F123 2.22, F121 2.22"}, "bonds_that_tie_it_to_the_surface_Å": {"In102": [2.11, 2.11, 2.11, 2.22, 2.22, 2.22]}, "bader_charges_e": {"In102": 2.03}, "gap_eV": {"r²SCAN+rVV10": 1.99, "HSE06-D3(BJ)": 2.96}, "band_edges_from_the_vacuum_eV": {"r²SCAN+rVV10": {"highest_filled": -7.25, "lowest_empty": -5.26}, "HSE06-D3(BJ)": {"highest_filled": -7.94, "lowest_empty": -4.98}}, "dipole_e_Å": 0.04, "positions_Å": "O84 15.99 0.97 12.30; O85 14.33 -1.93 12.30; O86 12.65 0.96 12.30; In102 14.32 0.00 13.16; F121 14.38 1.89 14.32; F122 12.66 -0.89 14.32; F123 15.92 -0.99 14.32"}, {"state": "the surface with 2 acac on its In atom and 2 F fewer", "formula": "In₄₈C₁₀H₁₄O₇₀F₁₀", "other_starts_relaxed_by_dft_lie_higher_by_eV": [0.0, 0.21, 0.21, 0.21, 0.29], "bonded_neighbours_Å": {"In102": "O86 2.08, O85 2.09, O84 2.10, O139 2.25, O131 2.59, F121 2.19"}, "bonds_that_tie_it_to_the_surface_Å": {"In102": [2.08, 2.09, 2.1, 2.19]}, "ligands'_bonds_to_metal_atoms_Å": ["acac: O125–In111 2.25, O131–In102 2.59, O131–In111 2.22", "acac: O139–In102 2.25, O139–In110 2.35, O145–In110 2.16"], "rise_from_its_starting_place_Å": 0.07, "bader_charges_e": {"In102": 1.98, "O125": -1.25, "O131": -1.27, "O139": -1.28, "O145": -1.24, "sum over the ligands": -1.38}, "gap_eV": {"r²SCAN+rVV10": 2.05, "HSE06-D3(BJ)": 2.92}, "dipole_e_Å": 1.17}, {"state": "the surface with 3 acac on its In atom and 3 F fewer", "formula": "In₄₈C₁₅H₂₁O₇₂F₉", "other_starts_relaxed_by_dft_lie_higher_by_eV": [0.0, 0.0, 2.34, 2.34, 2.41, 2.41], "bonded_neighbours_Å": {"In102": "O85 2.09, O84 2.10, O86 2.10, O138 2.29, O152 2.30, O130 2.49"}, "bonds_that_tie_it_to_the_surface_Å": {"In102": [2.09, 2.1, 2.1]}, "ligands'_bonds_to_metal_atoms_Å": ["acac: O124–In111 2.22, O130–In102 2.49, O130–In111 2.31", "acac: O138–In102 2.29, O138–In110 2.32, O144–In110 2.17", "acac: O152–In102 2.30, O152–In109 2.40, O158–In109 2.16"], "rise_from_its_starting_place_Å": 0.19, "bader_charges_e": {"In102": 1.97, "O124": -1.25, "O130": -1.27, "O138": -1.28, "O144": -1.25, "O152": -1.28, "O158": -1.25, "sum over the ligands": -2.12}, "gap_eV": {"r²SCAN+rVV10": 2.03, "HSE06-D3(BJ)": 2.9}, "band_edges_from_the_vacuum_eV": {"r²SCAN+rVV10": {"highest_filled": -5.66, "lowest_empty": -3.63}, "HSE06-D3(BJ)": {"highest_filled": -6.25, "lowest_empty": -3.35}}, "dipole_e_Å": 1.58, "positions_Å": "O84 15.95 0.87 12.37; O85 14.22 -1.85 12.37; O86 12.71 0.94 12.36; In102 14.31 0.00 13.35; In109 16.23 2.81 13.37; In110 15.78 -3.06 13.38; In111 10.87 0.22 13.32; O124 9.44 -0.41 14.90; C125 9.60 -1.20 15.87; C126 8.35 -1.68 16.55; C127 10.85 -1.69 16.32; C128 12.11 -1.54 15.77; C129 13.27 -2.21 16.44; O130 12.39 -0.89 14.66; H131 7.94 -2.52 15.97; H132 7.60 -0.89 16.56; H133 8.54 -2.05 17.56; H134 10.81 -2.33 17.19; H135 12.97 -2.70 17.36; H136 14.05 -1.49 16.65; H137 13.69 -2.97 15.76; O138 15.76 -1.16 14.69; C139 16.41 -1.04 15.85; C140 16.52 0.33 16.42; C141 16.98 -2.08 16.53; C142 17.01 -3.47 16.21; C143 17.67 -4.39 17.19; O144 16.43 -3.99 15.23; H145 17.14 0.34 17.31; H146 15.53 0.72 16.68; H147 16.96 1.02 15.69; H148 17.52 -1.80 17.43; H149 18.61 -3.97 17.54; H150 17.84 -5.36 16.73; H151 17.01 -4.52 18.06; O152 14.40 1.90 14.64; C153 14.02 2.34 15.84; C154 12.81 1.71 16.43; C155 14.66 3.34 16.53; C156 15.88 4.02 16.23; C157 16.36 5.02 17.23; O158 16.64 3.73 15.28; H159 12.54 2.19 17.38; H160 13.00 0.65 16.62; H161 11.96 1.78 15.74; H162 14.17 3.65 17.44; H163 16.76 4.49 18.10; H164 15.54 5.66 17.55; H165 17.15 5.63 16.79"}, {"state": "Hacac", "formula": "C₅H₈O₂", "bonded_neighbours_Å": {"H1": "O8 1.03"}, "bader_charges_e": {"H1": 0.65, "O8": -1.2}}, {"state": "HF", "formula": "HF", "bonded_neighbours_Å": {"H1": "F2 0.92"}, "bader_charges_e": {"H1": 0.72, "F2": -0.72}}, {"state": "the surface without its In atom and 3 F", "formula": "In₄₇O₆₆F₉", "other_starts_relaxed_by_dft_lie_higher_by_eV": [0.38, 0.4, 0.47], "bonded_neighbours_Å": {"O86": "In110 2.06, In61 2.08, In100 2.13", "O85": "In109 2.06, In59 2.08, In101 2.13", "O84": "In108 2.06, In60 2.08, In99 2.13", "F120": "In110 2.12, In101 2.21", "F121": "In109 2.12, In99 2.21", "In110": "O86 2.06, O92 2.15, O89 2.15, O117 2.16, F120 2.12", "In109": "O85 2.06, O91 2.15, O88 2.15, O119 2.16, F121 2.12", "In108": "O84 2.06, O90 2.15, O87 2.15, O118 2.16, F122 2.12"}, "gap_eV": {"r²SCAN+rVV10": 1.71, "HSE06-D3(BJ)": 2.71}, "dipole_e_Å": 0.43, "positions_Å": "O84 16.06 0.93 12.23; O85 14.26 -1.97 12.23; O86 12.65 1.04 12.23; In108 16.14 2.71 13.27; In109 15.75 -2.93 13.27; In110 11.07 0.22 13.27; F120 12.13 -1.15 14.48; F121 16.41 -1.32 14.48"}, {"state": "In(acac)₃", "formula": "InC₁₅H₂₁O₆", "bonded_neighbours_Å": {"In1": "O30 2.14, O22 2.14, O16 2.14, O2 2.14, O36 2.14, O8 2.14"}, "bader_charges_e": {"In1": 2.09, "O2": -1.23, "O8": -1.23, "O16": -1.23, "O22": -1.23, "O30": -1.23, "O36": -1.23}, "homo_lumo_gap_eV": {"r²SCAN+rVV10": 3.77, "HSE06-D3(BJ)": 4.59}, "positions_Å": "In1 9.91 11.53 9.84; O2 10.99 12.67 11.30; C3 10.52 13.20 12.36; C4 11.52 13.98 13.16; C5 9.20 13.13 12.81; C6 8.14 12.44 12.19; C7 6.78 12.48 12.83; O8 8.21 11.78 11.11; H9 11.98 14.74 12.53; H10 12.33 13.31 13.47; H11 11.08 14.45 14.04; H12 8.97 13.65 13.73; H13 6.44 11.45 12.99; H14 6.08 12.94 12.14; H15 6.77 13.02 13.77; O16 8.74 10.30 8.54; C17 8.55 9.05 8.64; C18 7.59 8.48 7.63; C19 9.14 8.19 9.57; C20 10.06 8.54 10.57; C21 10.61 7.47 11.46; O22 10.50 9.71 10.80; H23 7.96 8.71 6.62; H24 7.46 7.41 7.73; H25 6.63 8.98 7.73; H26 8.86 7.15 9.51; H27 11.69 7.43 11.34; H28 10.42 7.74 12.50; H29 10.19 6.49 11.25; O30 11.65 11.46 8.59; C31 11.97 12.28 7.68; C32 13.27 11.97 6.98; C33 11.24 13.40 7.28; C34 10.01 13.83 7.80; C35 9.37 15.07 7.24; O36 9.36 13.28 8.74; H37 13.20 10.97 6.54; H38 14.06 11.93 7.73; H39 13.52 12.70 6.21; H40 11.66 14.00 6.48; H41 9.95 15.52 6.44; H42 9.24 15.80 8.04; H43 8.37 14.82 6.87"}, {"state": "InF₃", "formula": "InF₃", "bonded_neighbours_Å": {"In1": "F4 1.92, F3 1.92, F2 1.92"}, "bader_charges_e": {"In1": 2.05, "F4": -0.68}}, {"state": "Sn(acac)₂", "formula": "SnC₁₀H₁₄O₄", "bonded_neighbours_Å": {"Sn1": "O8 2.15, O22 2.15, O2 2.26, O16 2.26"}, "bader_charges_e": {"Sn1": 1.45, "O22": -1.25}}, {"state": "SnF(acac)", "formula": "SnC₅H₇O₂F", "bonded_neighbours_Å": {"Sn1": "F2 1.96, O9 2.13, O3 2.13"}, "bader_charges_e": {"Sn1": 1.44, "F2": -0.76, "O9": -1.25}}]}, "run_times": ["r²SCAN+rVV10 relaxation in our DFT code, with the learned potential PET-MAD choosing the steps, 22 runs (122 to 165 atoms): 87 to 675 s each on 16 vCPUs (AMD EPYC, Intel Xeon).", "r²SCAN+rVV10 single point in our DFT code, with a search for lower electronic states, 22 runs (122 to 165 atoms): 194 to 950 s each on 16 vCPUs (AMD EPYC, Intel Xeon).", "search for low forms with the learned potential PET-MAD and D3(BJ), 9 runs (122 to 165 atoms): 2,041 to 6,545 s each on 16 vCPUs (AMD EPYC, Intel Xeon).", "search for low forms with the learned potential PET-MAD and D3(BJ) (126 atoms): 1,986 s on 32 vCPUs (AMD EPYC).", "rev-vdW-DF2 single point in our DFT code, with a search for lower electronic states, 5 runs (122 to 165 atoms): 163 to 716 s each on 16 vCPUs (AMD EPYC, Intel Xeon).", "RPBE single point in our DFT code, with a search for lower electronic states, 5 runs (122 to 165 atoms): 143 to 403 s each on 16 vCPUs (AMD EPYC).", "HSE06-D3(BJ) single point in our DFT code, with a search for lower electronic states, 2 runs (122 to 126 atoms): 30 to 31 s each on one H200.", "ωB97M-V single point in our DFT code, with a search for lower electronic states, 2 runs (122 to 126 atoms): 99 to 112 s each on one H200.", "HSE06-D3(BJ) single point in our DFT code, with a search for lower electronic states, 2 runs (152 to 165 atoms): 1,280 to 1,361 s each on 32 vCPUs (Intel Xeon).", "ωB97M-V single point in our DFT code, with a search for lower electronic states, 2 runs (152 to 165 atoms): 3,330 to 4,047 s each on 32 vCPUs (AMD EPYC, Intel Xeon).", "search for a molecule's low forms with the learned potential OrbMol-v2, 6 runs (2 to 43 atoms): 16 to 932 s each on 8 vCPUs (AMD EPYC).", "r²SCAN+rVV10 relaxation of a molecule in our DFT code, with the learned potential OrbMol-v2 choosing the steps, 6 runs (2 to 43 atoms): 12 to 823 s each on 16 vCPUs (AMD EPYC).", "r²SCAN+rVV10 single point of a molecule in our DFT code, with a search for lower electronic states, 4 runs (2 to 16 atoms): 32 to 53 s each on 8 vCPUs (AMD EPYC).", "rev-vdW-DF2 single point of a molecule in our DFT code, with a search for lower electronic states, 4 runs (2 to 16 atoms): 18 to 34 s each on 8 vCPUs (AMD EPYC).", "RPBE single point of a molecule in our DFT code, with a search for lower electronic states, 4 runs (2 to 16 atoms): 9 to 20 s each on 8 vCPUs (AMD EPYC).", "HSE06-D3(BJ) single point of a molecule in our DFT code, with a search for lower electronic states, 4 runs (15 to 43 atoms): 13 to 19 s each on one H200.", "ωB97M-V single point of a molecule in our DFT code, with a search for lower electronic states, 4 runs (15 to 43 atoms): 21 to 40 s each on one H200.", "HSE06-D3(BJ) single point of a molecule in our DFT code, with a search for lower electronic states, 2 runs (2 to 4 atoms): 19 to 23 s each on 8 vCPUs (AMD EPYC).", "ωB97M-V single point of a molecule in our DFT code, with a search for lower electronic states, 2 runs (2 to 4 atoms): 58 to 66 s each on 8 vCPUs (AMD EPYC).", "HSE06-D3(BJ) single point in our DFT code, with a search for lower electronic states (122 atoms): 34 s on one H100.", "ωB97M-V single point in our DFT code, with a search for lower electronic states (122 atoms): 114 s on one H100.", "r²SCAN+rVV10 single point of a molecule in our DFT code, with a search for lower electronic states, 2 runs (29 to 43 atoms): 47 to 99 s each on 16 vCPUs (AMD EPYC).", "rev-vdW-DF2 single point of a molecule in our DFT code, with a search for lower electronic states, 2 runs (29 to 43 atoms): 32 to 66 s each on 16 vCPUs (AMD EPYC).", "RPBE single point of a molecule in our DFT code, with a search for lower electronic states, 2 runs (29 to 43 atoms): 17 to 39 s each on 16 vCPUs (AMD EPYC)."]}